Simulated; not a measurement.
{"formula": "Tl2SnAs2S6", "space_group": "P-3", "property": "phonon spectrum", "method": {"name": "harmonic phonons by finite displacements in r²SCAN+rVV10", "program": "The DFT code for the forces and phonopy 4.13 for the interpolation, with our own scripts for the force constants and sums", "known_error": "In our tests of r²SCAN on insulators without moments, the highest optical frequency at Γ, without any longitudinal shift, was typically 1.3% from the measured one (91 crystals) and the entropy at 298 K 1.2% (62), with nine in ten within about 6 and 4%, but one soft polar mode was 30% too low."}, "notes": ["The force constants are from frozen waves at 4 distinct wavevectors, on a superlattice that is at least 13 Å across.", "The LO–TO splitting is from Born charges and ε∞ found by perturbation theory with r²SCAN.", "The optical frequencies at Γ are without the shift of the longitudinal modes.", "The sums over the modes are given whether or not the crystal survives to each temperature, and leave out anharmonicity and thermal expansion.", "An instability between the calculated wavevectors could be missed, as could a weak one to a uniform strain.", "The Debye temperature is that of a Debye spectrum with the same mean frequency, and can lie far from the usual one, which rests on the sound waves.", "The dispersion's lines are in the reciprocal axes of the conventional cell, and run from Γ up to the wave that doubles the primitive cell. A point with * is interpolated, which is least sure for the lowest branches, and can make a real mode imaginary. At ζ = 0 the longitudinal modes have their shift for that direction.", "The vibrations are calculated without spin–orbit coupling, which can shift them with such heavy atoms.", "The remaining notes are on the crystal's structure and ground state.", "The gap in r²SCAN+rVV10 is typically 20 to 30% too narrow, by our tests."], "structure": {"cell": {"a": 6.685, "c": 7.155}, "sites": [["Tl", "2d", "1/3", "2/3", 0.3831], ["Sn", "1a", 0, 0, 0], ["As", "2d", "1/3", "2/3", 0.9253], ["S", "6g", 0.1203, 0.3347, 0.7679]], "relaxed_in": "r²SCAN+rVV10", "starting_structure": "a measured one from the Crystallography Open Database"}, "values": {"has_imaginary_modes": false, "highest_frequency_cm-1": 406, "optical_frequencies_at_gamma_cm-1": [34, 34, 41, 42, 42, 66, 66, 66, 84, 114, 120, 120, 120, 130, 146, 146, 152, 152, 233, 233, 264, 264, 312, 326, 333, 333, 335, 335, 398, 402], "highest_longitudinal_frequency_at_gamma_cm-1": 406, "frequencies_at_zone_boundary_cm-1": {"L": [12, 13, 26, 38, 49, 51, 60, 64, 65, 86, 89, 99, 109, 115, 130, 133, 133, 133, 148, 152, 162, 235, 262, 266, 271, 297, 307, 334, 339, 359, 366, 384, 386], "M": [17, 21, 28, 36, 41, 43, 61, 64, 65, 90, 90, 100, 109, 114, 129, 131, 132, 134, 149, 154, 168, 240, 260, 265, 272, 292, 309, 334, 338, 357, 370, 385, 388], "A": [26, 26, 29, 29, 44, 44, 46, 58, 60, 64, 64, 85, 115, 118, 121, 121, 135, 149, 149, 149, 149, 238, 238, 261, 261, 314, 334, 334, 334, 334, 343, 397, 405]}, "dispersion_cm-1": {"(ζ, 0, 0)": {"ζ = 0": [0, 0, 0, 34, 34, 41, 42, 46, 66, 66, 66, 84, 114, 120, 120, 124, 130, 146, 152, 152, 172, 233, 233, 264, 276, 312, 326, 333, 333, 335, 359, 398, 402], "ζ = 1/4*": [19, 21, 25, 32, 36, 44, 50, 64, 67, 75, 77, 90, 112, 115, 124, 126, 128, 142, 151, 157, 168, 236, 247, 262, 273, 309, 315, 333, 337, 343, 364, 393, 397], "ζ = 1/2": [17, 21, 28, 36, 41, 43, 61, 64, 65, 90, 90, 100, 109, 114, 129, 131, 132, 134, 149, 154, 168, 240, 260, 265, 272, 292, 309, 334, 338, 357, 370, 385, 388]}, "(ζ, ζ, 0)": {"ζ = 0": [0, 0, 0, 34, 34, 41, 42, 46, 66, 66, 66, 84, 114, 120, 120, 124, 130, 146, 152, 152, 172, 233, 233, 264, 276, 312, 326, 333, 333, 335, 359, 398, 402], "ζ = 1/3*": [24, 25, 25, 35, 43, 43, 58, 84, 84, 86, 90, 90, 111, 111, 112, 139, 139, 139, 155, 155, 155, 247, 247, 268, 277, 299, 299, 337, 337, 361, 371, 383, 383], "ζ = 1/2": [17, 21, 28, 36, 41, 43, 61, 64, 65, 90, 90, 100, 109, 114, 129, 131, 132, 134, 149, 154, 168, 240, 260, 265, 272, 292, 309, 334, 338, 357, 370, 385, 388]}, "(0, 0, ζ)": {"ζ = 0": [0, 0, 0, 34, 34, 41, 42, 42, 66, 66, 81, 84, 115, 120, 120, 120, 135, 146, 146, 152, 152, 233, 233, 264, 264, 312, 333, 333, 335, 335, 346, 398, 406], "ζ = 1/4*": [17, 17, 32, 33, 33, 43, 43, 44, 65, 65, 74, 85, 115, 120, 120, 120, 135, 146, 146, 151, 151, 235, 235, 262, 262, 313, 334, 334, 335, 335, 344, 398, 405], "ζ = 1/2": [26, 26, 29, 29, 44, 44, 46, 58, 60, 64, 64, 85, 115, 118, 121, 121, 135, 149, 149, 149, 149, 238, 238, 261, 261, 314, 334, 334, 334, 334, 343, 397, 405]}}, "density_of_states": {"bin_width_cm-1": 25, "percent_of_modes": [5, 13, 9, 8, 8, 12, 8, 0, 0, 4, 8, 1, 5, 8, 5, 6, 0]}, "mean_frequency_cm-1": 172, "mean_frequency_by_element_cm-1": {"Tl": 40, "Sn": 134, "As": 173, "S": 221}, "debye_temperature_of_the_mean_frequency_K": 329, "widest_gap_cm-1": 61, "branch_groups": [{"branches": 21, "range_cm-1": [0, 172], "kinetic_energy_percent": {"S": 40, "Tl": 29, "As": 20, "Sn": 12}}, {"branches": 4, "range_cm-1": [233, 277], "kinetic_energy_percent": {"S": 90}}, {"branches": 6, "range_cm-1": [292, 371], "kinetic_energy_percent": {"S": 76, "As": 21}}, {"branches": 2, "range_cm-1": [381, 406], "kinetic_energy_percent": {"S": 78, "As": 22}}], "zero_point_energy_meV_per_atom": 31.9, "vibrational_free_energy_meV_per_atom": {"50 K": 30, "100 K": 24, "200 K": -1, "298 K": -36, "600 K": -185, "1000 K": -443}, "vibrational_entropy_J_per_K_mol_atoms": {"50 K": 8.0, "100 K": 16.8, "200 K": 29.7, "298 K": 38.6, "600 K": 55.3, "1000 K": 67.9}, "isochoric_heat_capacity_J_per_K_mol_atoms": {"50 K": 9.7, "100 K": 15.7, "200 K": 21.2, "298 K": 23.0, "600 K": 24.4, "1000 K": 24.8}, "isochoric_specific_heat_at_298_K_J_per_g_K": 0.291, "mean_on_site_force_constant_N_per_m": {"Tl": 25, "Sn": 165, "As": 195, "S": 115}, "rms_displacement_along_one_axis_at_298_K_Å": {"Tl": 0.199, "Sn": 0.111, "As": 0.121, "S": 0.147}, "rms_displacement_along_one_axis_at_0_K_Å": {"Tl": 0.051, "Sn": 0.039, "As": 0.046, "S": 0.06}, "rms_displacement_by_axis_at_298_K_Å": {"Tl": {"c": 0.146, "perpendicular to c": 0.221}, "Sn": {"c": 0.134, "perpendicular to c": 0.098}, "As": {"c": 0.119, "perpendicular to c": 0.123}, "S": {"c": 0.144, "perpendicular to c": 0.149}}}, "ground_state": {"method": "r²SCAN+rVV10", "program": "dft", "energy_above_hull_meV_per_atom": 0, "magnetic_order": "none"}, "notes_on_the_results": {"notes": ["The zone's boundary is listed only where a wave doubles the cell. The softest mode there has 67% of its kinetic energy on Tl, 18% on S and 11% on Sn, and moves the atoms mostly perpendicular to c. Tl moves furthest."]}, "run_times": {"this_property": ["r²SCAN+rVV10 single point (11 atoms, 96 k-points): 21 s on 4 vCPUs (AMD EPYC).", "r²SCAN+rVV10 single point, 54 runs: from 6 s (11 atoms, 96 k-points) to 28 s (22 atoms, 48 k-points) on 16 vCPUs, summing to 17 min.", "r²SCAN DFPT permittivity and Born charges with their ground state (11 atoms, 96 k-points, further k-points of its own for the field's response): 35 s on 16 vCPUs (AMD EPYC).", "phonopy, phonon spectrum and thermal properties from given force constants (11 atoms): 4 s on 4 vCPUs (AMD EPYC).", "phonopy, phonon density of states from given force constants (11 atoms): 2 s on 4 vCPUs (AMD EPYC).", "phonopy, phonon dispersion from given force constants (11 atoms): 2 s on 4 vCPUs (AMD EPYC).", "Together these used 4.7 vCPU-hours."]}}